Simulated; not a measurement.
{"formula": "Ag4SiO4", "space_group": "P4_2/n", "property": "point defect", "of": {"defect": "interstitial Si"}, "method": {"name": "DD-RSH-CAM supercell at one k-point, with the atoms held where r²SCAN left them after a search in PBEsol, and corrected for its size", "program": "VASP 6.6.1, with our DFT code for the band gap and the permittivities, and pydefect 0.10.1 for the correction", "known_error": "This sort of defect wasn't checked systematically, but donors' levels deeper than 0.1 eV were 0.4 eV from measured ones on average, and anion vacancies' 0.2 eV."}, "notes": ["Charges from +4 to 0 were calculated, in a supercell of 72 atoms whose images lie 10.5 Å apart. There, at one mean-value k-point, away from Γ, VASP relaxed 19 defect structures with PBEsol, and then, with r²SCAN, the best at each charge that the defect held. A relaxation stops, often at its first step in the second functional, once it is predicted to gain under 4 meV more in the first or 8 meV in the second, and that gain is counted. One that runs out of steps may have up to 50 meV left. The size correction (after Kumagai and Oba) uses a static permittivity of 8.6 to 9.1 by axis.", "Each charge's spin was chosen at a k-point that splits degenerate levels, and in PBEsol unless another came close there, so a higher one may be the true one. Only its likeliest places were calculated, so a lower one may have been missed. Only the nearest neighbours are listed, so longer bonds may be left out.", "In our tests on nine oxides of Zn, Cd or main-group metals, DD-RSH-CAM's gap was always wider than the measured one, by 0.7 eV on average. So this gap may be too wide, and levels may lie nearer one edge or both than is given.", "The remaining notes are on the crystal's structure and ground state.", "r²SCAN puts Cu's and Ag's filled d levels too high, so such a compound's gap is typically 0.8 to 1.5 eV too narrow, and can close."], "caution": "Some of these results are doubtful; see the notes after them.", "structure": {"origin_choice": 2, "cell": {"a": 7.415, "c": 4.758}, "sites": [["Ag", "8g", 0.0733, 0.6389, 0.208], ["Si", "2a", 0.25, 0.25, 0.25], ["O", "8g", 0.0794, 0.1871, 0.0549]], "relaxed_in": "r²SCAN", "starting_structure": "a measured one from the Crystallography Open Database"}, "values": {"host_band_gap_eV": 2.51, "stable_charges": null, "transition_levels": [{"charges": "+4/+3", "above_valence_band_eV": 0.89, "below_conduction_band_eV": 1.62}, {"charges": "+3/+2", "above_valence_band_eV": 1.32, "below_conduction_band_eV": 1.2}, {"charges": "+2/0", "above_valence_band_eV": null, "below_conduction_band_eV": null}]}, "ground_state": {"method": "r²SCAN", "program": "our DFT code", "energy_above_hull_meV_per_atom": 0, "magnetic_order": "none"}, "notes_on_the_results": {"notes": ["VASP then ran DD-RSH-CAM on five of the defect's structures and on the perfect cell, with the atoms held. Those are the states that were stable in r²SCAN or might become so, and the hybrid hasn't tested any other charge. The valence-band top is the perfect cell's highest level, moved by r²SCAN's step from its k-point to the true top, and the gap of 2.5 eV is DD-RSH-CAM's by our DFT code. DD-RSH-CAM's share of exact exchange falls from 100% at short range to 19% at long range, which is the inverse of the crystal's electronic permittivity, and is half way between at 0.4 Å.", "As the Fermi level rises through the gap, the defect's charge seems to go from +4 to +3, then +2, then 0. (+4/+3) lies 0.89 eV above the valence-band top and 1.62 eV below the conduction-band bottom. (+3/+2) lies 1.32 eV above the valence-band top and 1.20 eV below the conduction-band bottom. (+2/0) isn't settled: at a charge of +1, no state was found that holds its electron, but with a calculated band mass of 0.83 free-electron masses that would be bound too tightly for a hydrogen-like model. Whatever that state's energy, the charges +2 and 0 cross 2.02 eV above the valence-band top and 0.49 eV below the conduction-band bottom. The charge of 0 may not be stable at all, since the state at a charge of +1 may lie lower. No negative state was found to be stable in the gap.", "Counting from the valence-band top, the study from r²SCAN's energies, in HSE06's gap of 1.8 eV, has (+4/+3) at 0.33 eV; (+3/+2) at 0.54 eV; (+2/0) at 1.30 eV. That puts (+4/+3) 1.52 eV, (+3/+2) 1.31 eV and (+2/0) 0.55 eV below HSE06's conduction-band bottom. Not all of that study's levels are settled.", "At a charge of +2, it has 3 O at 1.61 to 1.72 Å, and one O atom has moved 1.5 Å towards it. At a charge of +3, with one unpaired electron, it has 4 O at 1.64 Å, and 4 Ag atoms have moved 0.8 Å away from it. At a charge of 0, it has 2 O at 1.66 to 1.68 Å, and one Ag atom has moved 1.0 Å away from it. At a charge of +4, it has 4 O at 1.64 Å, and 4 Ag atoms have moved 0.8 Å away from it.", "At a charge of +2, DD-RSH-CAM leaves a force of 1.0 eV/Å, net of any in the perfect cell, on an atom, so that state might gain up to some tenths of an eV by relaxing.", "No run was made at a negative charge, since the search stops where PBEsol shows no level of the defect's own for more electrons, so such a state isn't ruled out.", "These further numbers aren't settled. By DD-RSH-CAM's own states, at +4, +3, +2, +1 and 0, (+2/+1) lies 0.13 eV inside the conduction band."]}, "run_times": {"this_property": ["Our DFT code, r²SCAN DFPT permittivity and Born charges with their ground state (18 atoms, 90 k-points, further k-points of its own for the field's response): 2.4 min on 4 vCPUs (Intel Xeon 6975P-C).", "Our DFT code, RPA@r²SCAN dielectric matrix at one q-point with its ground state (18 atoms, 2 k-points, 1,091 empty bands, 150 eV screening cutoff): 13 s on 16 vCPUs (AMD EPYC).", "Our DFT code, DD-RSH-CAM single point (18 atoms, 54 k-points): 77 s on 16 vCPUs (Intel Xeon).", "Our DFT code, DD-RSH-CAM's screened stand-in single point with band energies (18 atoms, 54 k-points, bands at 2 k-points): 1.8 min on 16 vCPUs (AMD EPYC).", "Our DFT code, r²SCAN single point (18 atoms, 45 k-points): 9 s on 4 vCPUs (AMD EPYC).", "Our DFT code, HSE06 single point with band energies (18 atoms, 54 k-points, bands at 2 k-points): 82 s on 16 vCPUs (AMD EPYC).", "Our DFT code, r²SCAN single point with band energies (18 atoms, 64 k-points, bands at 4 k-points): 10 s on 4 vCPUs (AMD EPYC).", "Our DFT code, r²SCAN DFPT Γ-point phonons, permittivity and Born charges with their ground state (18 atoms, 90 k-points, further k-points of its own for the field's response): 4.6 min on 4 vCPUs (Intel Xeon 6975P-C).", "pydefect, finite-size charge corrections, 22 runs: 2 to 4 s each on 4 vCPUs, summing to 52 s.", "Its runs, timed or not, include those on the perfect crystal, and the semilocal search for the defect's structures."]}}